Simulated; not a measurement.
{"formula": "ScMoGa", "space_group": "Imma", "property": "plasma frequency and Fermi velocity", "method": {"name": "r²SCAN", "program": "The DFT code and BoltzTraP2 26.3.1", "known_error": "In our tests on 28 metals, its plasma frequencies missed the measured ones by 13% in the median and were mostly too high, most of all in the magnets Fe and FeSn, at 1.7 and 2.6 times the measured."}, "notes": ["BoltzTraP2 interpolated the bands from 795 irreducible k-points. The sums over the Fermi surface are at 300 K, without spin–orbit coupling. The plasma frequency is Drude's, unscreened. All electrons are taken to have one mean free path λ, which isn't calculated. Correlations that make electrons heavier are left out."], "structure": {"cell": {"a": 5.162, "b": 5.33, "c": 7.666}, "sites": [["Sc", "4e", 0, 0.25, 0.616], ["Mo", "4c", 0.25, 0.25, 0.25], ["Ga", "4a", 0, 0, 0]], "relaxed_in": "r²SCAN", "starting_structure": "a calculated one from the Alexandria database"}, "values": {"plasma_frequency_eV": 4.02, "rms_fermi_velocity_1e5_m_per_s": 4.11, "resistivity_times_mean_free_path_1e-16_ohm_m2": 13.5, "lowest_plasma_frequency_eV": 3.06, "highest_plasma_frequency_eV": 5.12, "resistivity_times_mean_free_path_along_best_axis_1e-16_ohm_m2": 9.14, "resistivity_times_mean_free_path_along_worst_axis_1e-16_ohm_m2": 20.8}, "ground_state": {"method": "r²SCAN", "program": "dft", "energy_above_hull_meV_per_atom": 74, "magnetic_order": "none"}, "notes_on_the_results": {"notes": ["The plasma frequency is 5.12 eV along a, 3.58 along b and 3.06 along c, with a root mean square of 4.02. On their own k-mesh, these sums have 0.64 states per eV and atom at the Fermi level.", "The resistivity times λ is 9.14 × 10⁻¹⁶ Ω m² along a, 15.4 along b and 20.8 along c, with a harmonic mean of 13.5."]}, "run_times": {"this_property": ["r²SCAN single point with band energies (6 atoms, 432 k-points, bands at 125 k-points): 15 s on 4 vCPUs (AMD EPYC).", "r²SCAN single point with band energies, 4 runs (6 atoms, 432 k-points): from 9 s (bands at 298 k-points) to 11 s (bands at 795 k-points) on 16 vCPUs (AMD EPYC), summing to 38 s.", "BoltzTraP2, band interpolation and Boltzmann transport, 3 runs (6 atoms, 5 bands): from 3 s (125 irreducible k-points) to 6 s (795 irreducible k-points) on 4 vCPUs (AMD EPYC), summing to 13 s.", "Together these used 12 vCPU-minutes."]}}